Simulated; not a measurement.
{"formula": "Ba6Pd2TlBr3", "space_group": "C2/m", "property": "Bader charges", "method": {"name": "r²SCAN+rVV10, with Bader's analysis of the density", "program": "our DFT code", "known_error": "In our tests on over 100 crystals, our DFT code's and VASP's mean charges of an element differed by 0.01 e in the median, and by about 0.3 e at most, in perchlorates, where our DFT code's match a calculation with all the electrons."}, "notes": ["A Bader charge is not an oxidation state: in a salt it's usually smaller, and in an alloy it also counts how the atoms share the space.", "Our own script averages the atoms' charges, and gives any maximum of the density on a bond between two like atoms of a non-metal or metalloid to those atoms.", "Electrons between the atoms, as in an electride, count as an atom's unless the density has a maximum there.", "The values leave out spin–orbit coupling."], "structure": {"cell": {"a": 21.281, "b": 4.561, "c": 9.946, "beta": 108.58}, "sites": [["Ba", "4i", 0.1661, 0, 0.1044], ["Ba", "4i", 0.1763, 0, 0.5605], ["Ba", "4i", 0.4916, 0, 0.7434], ["Pd", "4i", 0.3329, 0, 0.6672], ["Tl", "2a", 0, 0, 0], ["Br", "2c", 0, 0, 0.5], ["Br", "4i", 0.334, 0, 0.1722]], "relaxed_in": "r²SCAN+rVV10", "starting_structure": "a calculated one from the Alexandria database"}, "values": {"mean_charges_e": {"Ba": 1.24, "Pd": -1.57, "Tl": -1.66, "Br": -0.89}, "mean_basin_volumes_Å3": {"Ba": 31.4, "Pd": 42.0, "Tl": 54.3, "Br": 43.7}}, "ground_state": {"method": "r²SCAN+rVV10", "program": "our DFT code", "energy_above_hull_meV_per_atom": 52, "magnetic_order": "none"}, "run_times": {"this_property": ["Our DFT code, r²SCAN+rVV10 single point with Bader charges (12 atoms, 192 k-points): 19 s on 16 vCPUs (Intel Xeon)."]}}